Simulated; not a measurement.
{"formula": "C9H6CrO3", "space_group": "P2_1/m", "property": "point defect", "of": {"defect": "H vacancy", "site": ["H", "4f", 0.4698, 0.1351, 0.8642]}, "method": {"name": "r²SCAN+rVV10 supercell at one k-point, searched from several starting structures in PBEsol, corrected for its size, and set against HSE06's band edges", "program": "VASP 6.6.1, with our DFT code for the band edges and the permittivity, our DFT code for the search for higher spins, and pydefect 0.10.1 for the correction"}, "notes": ["Charges from +3 to −1 were calculated, in a supercell of 114 atoms whose images lie 9.4 Å apart. There, at one mean-value k-point, away from Γ, VASP relaxed eleven defect structures with PBEsol, and then, with r²SCAN+rVV10, the best at each charge that the defect held. A relaxation stops, often at its first step in the second functional, once it is predicted to gain under 4 meV more in the first or 8 meV in the second, and that gain is counted. One that runs out of steps may have up to 50 meV left. The size correction (after Kumagai and Oba) uses a static permittivity of 3.6 to 3.9 by axis.", "In such a compound of Cr, HSE06's gap may be too wide as well as too narrow, and the levels' depths err with it. The edges' error also passes into the formation energies of charged states, and of those with a shallow or localised carrier.", "The remaining notes are on the crystal's structure and ground state.", "In a crystal of molecules, the gap in r²SCAN+rVV10 was typically 35 to 45% narrower than by G₀W₀ in our tests."], "caution": "Some of these results are doubtful; see the notes after them.", "values": {"host_band_gap_eV": 4.17, "stable_charges": [0, -1], "further_charges_may_be_stable": true, "transition_levels": [{"charges": "0/-1", "above_valence_band_eV": 2.68, "below_conduction_band_eV": 1.5}], "formation_energy_with_fermi_level_at_valence_band_top_eV": {"0": 2.36, "-1": 5.04}, "formation_energy_with_fermi_level_in_mid_gap_eV": 2.36, "growth_for_these_energies": {"chemical_potentials_from_elements_at_0_K_eV": {"H": -0.32}, "in_equilibrium_with": ["the phases into which the crystal would decompose, in its place", "elemental C", "solid CH₄ from the Materials Project"]}, "unpaired_electrons": {"0": 1, "-1": 0}, "capture_of_a_carrier": {"charge_before": -1, "captures": "hole", "zero_phonon_line_eV": 2.68, "relaxation_energy_eV": 0.68, "mean_phonon_energy_meV": 108, "huang_rhys_factor": null, "classical_barrier_to_nonradiative_capture_eV": null, "emission_peak_if_radiative_eV": 1.99, "emission_width_at_300_K_eV": 0.65}}, "structure": {"cell": {"a": 5.878, "b": 10.782, "c": 6.422, "beta": 99.8}, "sites": [["Cr", "2e", 0.1669, 0.25, 0.4828], ["H", "4f", 0.1074, 0.0187, 0.7316], ["H", "4f", 0.2559, 0.6345, 0.3968], ["H", "4f", 0.4698, 0.1351, 0.8642], ["C", "2e", 0.944, 0.25, 0.2491], ["C", "4f", 0.099, 0.6843, 0.3358], ["C", "4f", 0.1053, 0.1192, 0.7369], ["C", "4f", 0.3115, 0.1851, 0.8108], ["C", "4f", 0.3252, 0.1347, 0.3592], ["O", "2e", 0.7957, 0.25, 0.1048], ["O", "4f", 0.4275, 0.0631, 0.2759]], "relaxed_in": "r²SCAN+rVV10", "starting_structure": "a measured one from the Crystallography Open Database"}, "ground_state": {"method": "r²SCAN+rVV10", "program": "our DFT code", "energy_above_hull_meV_per_atom": 354, "magnetic_order": "none"}, "notes_on_the_results": {"notes": ["Aligned by the mean electrostatic potential, HSE06's valence-band top lies 0.40 eV below r²SCAN+rVV10's, and its conduction-band bottom 0.44 eV above r²SCAN+rVV10's, whose gap is 3.34 eV with the supercell's settings. Unless it is said below, a deep level stays put while those edges move, so its depth changes by that edge's shift.", "It isn't known whether the defect can turn positive.", "At a charge of 0, with one unpaired electron and 76% of the atoms' spin on one C, its nearest C (at first 1.08 Å away) moves about 0.05 Å outwards. At a charge of −1, its nearest C (at first 1.08 Å away) moves about 0.15 Å inwards.", "By these energies the crystal can't form from H₂ and O₂ at 1000 K and 1 bar (−0.71 eV for H and −1.10 eV for O), so, of the growths that its competing phases allow, the one that needs the least of those gases is taken, whether or not it is the best. These energies put the crystal 354 meV per atom above its competing phases of other formulas, so it is taken as level with them, which narrows the chemical potentials' range or fixes them.", "Where a closed shell's last filled and first empty orbitals lay close in energy and were at least partly localised, our DFT code relaxed it in r²SCAN+rVV10 both without spin and as a triplet. For the charge of +1, where they lay 0.06 eV apart, the triplet puts a hole into the valence band, and so isn't counted as a state of the defect; its total energy is 0.41 eV lower than the closed shell's. With the true, wider gap the defect might hold such a triplet, so the spin at +1 is unsure in r²SCAN+rVV10. No state with opposed spins and no net moment was sought.", "For the charge of +1 the higher spin is passed over only for how its spread carriers are counted. With the true, wider gap the defect might hold them otherwise than in r²SCAN+rVV10, and that spin might then be the lower. So the energy at a charge of +1 turns on that, and isn't settled.", "At a charge of −1 the defect can capture a hole from the valence-band top, which frees 2.68 eV. The atoms then move, by 3.4 amu^½ Å in mass-weighted distance, and give 0.68 eV to phonons, so the emission peaks at 1.99 eV. Of that relaxation, 0.13 eV is the correction for the cell's size, mostly for the ions' polarisation beyond it. The motion and its forces are only those within the cell. By the forces that set off that motion, the phonons' mean energy is 108 meV. That makes the band 0.64 eV wide at half its height in the cold, and 0.65 eV at 300 K. The classical barrier to capture and the Huang–Rhys factor are too sensitive to the small forces that were left on the initial structure to be given. Any error in HSE06's gap passes into these energies. Stiff modes rule the phonons' mean energy, and far softer ones the atoms' motion, so a Huang–Rhys factor made from that energy couldn't be trusted. The hole is taken from its band's edge, though by this method it first traps itself in this crystal, by 0.30 eV, which would lower the zero-phonon line by as much. In our tests in GaN, this method's emission peaks were 0.15 to 0.9 eV too low.", "It didn't settle on every site, so a lower one may have been missed.", "This method gives each carrier all of its band edge's move from r²SCAN to HSE06, or none of it, though a carrier may really take a part. Carriers that several atoms near the defect share are given none, which may leave the calculated state too low at a charge of +1. So the energy at a charge of +1 turns on that, and isn't settled.", "These numbers aren't settled, and are only for information. With the Fermi level at the valence-band top, the formation energy came out at 2.79 eV at a charge of +1.", "No growth is in equilibrium with so unstable a crystal. Its own atoms' chemical potentials are on average 0.35 eV higher than those that are used, and one element's may be many times that, which would shift the formation energies, but not the levels."], "on_the_method": {"known_error": "This sort of defect wasn't checked systematically, but donors' levels deeper than 0.1 eV were 0.4 eV from measured ones on average, and anion vacancies' 0.6 eV; formation energies were 0.5 eV off for Schottky and Frenkel pairs, nearly all in halides, and a like calculation of neutral oxygen vacancies was 0.8 eV off."}}, "run_times": {"this_property": ["Our DFT code, r²SCAN single point, 2 runs (38 atoms): 7 s (36 k-points) and 11 s (108 k-points) on 16 vCPUs (AMD EPYC).", "Our DFT code, r²SCAN single point with band energies, 3 runs (38 atoms): from 8 s (36 k-points, bands at 38 k-points) to 16 s (36 k-points, bands at 87 k-points) on 16 vCPUs, summing to 35 s.", "Our DFT code, HSE06 single point with band energies (38 atoms, 20 k-points, bands at 2 k-points): 2.6 min on 16 vCPUs (Intel Xeon).", "Our DFT code, r²SCAN DFPT Γ-point phonons, permittivity and Born charges with their ground state (38 atoms, 36 k-points, further k-points of its own for the field's response): 2.1 min on 16 vCPUs (Intel Xeon).", "pydefect, finite-size charge corrections, 10 runs: 2 to 4 s each on 4 vCPUs (AMD EPYC), summing to 28 s.", "Our DFT code, r²SCAN+rVV10 relaxation of a supercell's atoms, to compare its spins, 2 runs (113 atoms, 1 k-point): 85 s (3 steps) and 8.5 min (spin-polarised, 6 steps) on 4 vCPUs (Intel Xeon).", "Its runs, timed or not, include those on the perfect crystal, and any on an element, but not those behind its hull of competing phases."]}}